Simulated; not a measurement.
{"formula": "AgPdP2O7", "space_group": "C2", "property": "magnetic ground state among collinear orders", "method": {"name": "r²SCAN", "program": "dft", "known_error": "On insulators without a U in our tests, it told rightly whether a magnet has a net moment or is an antiferromagnet in 124 of 135, missed measured ordered moments by 0.4 μB on average, and gave an order to 9 of 22 that really have none. Its competing phases and elements may have used one too. Put on one zero, their energies agreed within 0.13 meV per atom in nine of ten, but about one magnetic run in fifty ended in another state."}, "notes": ["The moments are spins alone, and a site's is that within a sphere whose radius is about 0.4 of its atom's shortest bond.", "A label such as O3 counts that element's sites, in the structure's order."], "caution": "Some of these results are doubtful; see the notes after them.", "structure": {"cell": {"a": 6.896, "b": 8.82, "c": 4.496, "beta": 104.25}, "sites": [["Ag", "2a", 0, 0, 0], ["Pd", "2a", 0, 0.3873, 0], ["P", "4c", 0.2039, 0.7105, 0.4167], ["O", "2b", 0, 0.7585, 0.5], ["O", "4c", 0.1361, 0.2023, 0.2756], ["O", "4c", 0.1861, 0.5582, 0.2613], ["O", "4c", 0.2418, 0.8448, 0.2242]], "relaxed_in": "r²SCAN", "starting_structure": "a calculated one from the Open Quantum Materials Database"}, "values": {"magnetic_order": "antiferromagnetic", "kind_of_order_is_decided_in_this_method": true, "net_moment_μB_per_formula_unit": 0.0, "site_moments_μB": {"Ag": [0.31, -0.31], "Pd": [1.12, -1.12], "O3": [0.03, -0.03]}, "list_of_orders": [{"order": "the ground state's order (spins opposed in all of the Pd–Pd pairs at 4.50 Å and none at 5.60 Å)", "energy_meV_per_magnetic_atom": -25}, {"order": "spins opposed in none of the Pd–Pd pairs at 4.50 Å and all at 5.60 Å", "energy_meV_per_magnetic_atom": -12.9}, {"order": "spins opposed in all of the Pd–Pd pairs at 4.50 Å and half at 5.60 Å", "energy_meV_per_magnetic_atom": -2.5}, {"order": "spins opposed in none of the Pd–Pd pairs at 4.50 Å and half at 5.60 Å", "energy_meV_per_magnetic_atom": -1.1}, {"order": "parallel spins on Pd with Ag opposed", "energy_meV_per_magnetic_atom": 0}]}, "ground_state": {"method": "r²SCAN", "program": "dft", "energy_above_hull_meV_per_atom": 40}, "notes_on_the_results": {"notes": ["By their coarse meshes of k-points, the list's energies can be several meV off.", "Spins are opposed in all of the Pd–Pd pairs at 4.50 Å and in none at 5.60 Å. The spins form alternating (001) layers, 4.4 Å apart.", "This is the lowest state found from 12 collinear starts. The list's distances and energies, per Pd, are from rougher runs with fewer k-points, on the structure relaxed from parallel spins. With the full k-points, and relaxed only where that promised a gain, this state lies 25 meV per Pd below the state whose large Pd spins are parallel. Relaxing this order promised next to no gain, so its structure is the one to which the parallel start relaxed. The list leaves out further states, from +6.9 up.", "Without a U, the gap in r²SCAN of a compound with moments on an open d shell can be several times too narrow."]}}